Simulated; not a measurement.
{"formula": "K2Fe2O(AsO4)2", "space_group": "Pnma", "property": "magnetic ground state among collinear orders", "method": {"name": "r²SCAN+U (U = 2.5 eV on Fe)", "program": "dft", "known_error": "On oxides and halides with a U in our tests, it told rightly whether a magnet has a net moment or is an antiferromagnet in 158 of 184, missed measured ordered moments by 0.3 μB on average, and gave an order to 10 of 11 that really have none. Its competing phases and elements may have used any of our builds. Put on one zero, their energies agreed within 0.13 meV per atom in nine of ten, but about one magnetic run in fifty ended in another state."}, "notes": ["The moments are spins alone, and a site's is that within a sphere whose radius is about 0.4 of its atom's shortest bond.", "A label such as Fe1 counts that element's sites, in the structure's order.", "In our tests on oxides, the gap in r²SCAN with a U missed measured ones by 0.5 eV on average, and was about as often too wide as too narrow."], "caution": "Some of these results are doubtful; see the notes after them.", "structure": {"cell": {"a": 8.55, "b": 5.772, "c": 17.908}, "sites": [["K", "4c", 0.0436, 0.25, 0.2337], ["K", "4c", 0.0959, 0.25, 0.6315], ["Fe", "4a", 0, 0, 0], ["Fe", "4c", 0.2146, 0.25, 0.4326], ["As", "4c", 0.183, 0.25, 0.8518], ["As", "4c", 0.3244, 0.25, 0.0592], ["O", "4c", 0.0075, 0.25, 0.4754], ["O", "4c", 0.0448, 0.25, 0.9226], ["O", "4c", 0.0852, 0.25, 0.7728], ["O", "4c", 0.322, 0.25, 0.1518], ["O", "4c", 0.4391, 0.25, 0.4341], ["O", "8d", 0.1984, 0.5128, 0.3616], ["O", "8d", 0.2328, 0.0076, 0.0249]], "relaxed_in": "r²SCAN+U (U = 2.5 eV on Fe)", "starting_structure": "a calculated one from the Materials Project"}, "values": {"magnetic_order": "antiferromagnetic", "kind_of_order_is_decided_in_this_method": true, "net_moment_μB_per_formula_unit": 0.0, "site_moments_μB": {"Fe1": [3.94, -3.94], "Fe2": [3.93, -3.93], "O1": [0.07, -0.07], "O2": [0.14, -0.14], "O5": [0.11, -0.11], "O6": [0.09, -0.09]}, "list_of_orders": [{"order": "the ground state's order (spins opposed in none of the Fe1–Fe1 pairs at 2.88 Å, all of the Fe1–Fe2 pairs at 3.07 Å, none of the Fe2–Fe2 pairs at 5.23 Å and all at 7.86 Å)", "energy_meV_per_magnetic_atom": -37}, {"order": "spins opposed in none of the Fe1–Fe1 pairs at 2.88 Å, all of the Fe1–Fe2 pairs at 3.07 Å, none of the Fe2–Fe2 pairs at 5.23 Å and none at 7.86 Å", "energy_meV_per_magnetic_atom": -37}, {"order": "spins opposed in half of the Fe1–Fe1 pairs at 2.88 Å, 3/4 of the Fe1–Fe2 pairs at 3.07 Å, half of the Fe2–Fe2 pairs at 5.23 Å and none at 7.86 Å", "energy_meV_per_magnetic_atom": -34}, {"order": "spins opposed in all of the Fe1–Fe1 pairs at 2.88 Å, half of the Fe1–Fe2 pairs at 3.07 Å, none of the Fe2–Fe2 pairs at 5.23 Å and half at 7.86 Å", "energy_meV_per_magnetic_atom": -23}, {"order": "parallel spins", "energy_meV_per_magnetic_atom": 0}]}, "ground_state": {"method": "r²SCAN+U", "program": "dft", "energy_above_hull_meV_per_atom": 0}, "notes_on_the_results": {"notes": ["By their coarse meshes of k-points, the list's energies can be several meV off.", "Spins are parallel out to 2.89 Å, and opposed in all of the Fe1–Fe2 pairs at 3.08 Å. The spins form alternating (001) layers, 1.2 to 6.5 Å apart.", "This is the lowest state found from 30 collinear starts. The list's distances and energies, per Fe, are from rougher runs with fewer k-points, on the structure relaxed from parallel spins. With the two compared states relaxed and with the full k-points, this state lies 44 meV per Fe below parallel spins. The list leaves out further states, from −33 up.", "By our own fit to the orders' energies, the Fe1–Fe1 pairs at 2.88 Å favour opposed spins, yet this order has them parallel. So a non-collinear order, which this search leaves out, may be lower."]}}